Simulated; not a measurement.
{"fragment": "Ta(NH3)Cp(CO)2", "formula": "TaC7H8NO2", "abbreviations": {"Cp": "cyclopentadienyl, C5H5"}, "face": "ε-TaN(10-11)", "about": "Part of a network of reactions for the thermal atomic layer deposition of TaN on itself. The slab was cut from the crystal at rev-vdW-DF2's lattice (a = 5.210, c = 2.913 Å), and is 9.2 Å thick, with its lowest 58% of atoms held and N outermost. In rev-vdW-DF2 it had the lowest surface energy of 12 endings with the film's own formula, of 4 low-index faces that aren't polar, each in its smallest cell. In rev-vdW-DF2's tests of this slab with Cl, CO and an adatom, a finer k-mesh than the energies' moved an energy of adsorption by up to 0.02 eV (0.7%), a wider cell (where the site was the same) by 0.006 eV (0.3%), and more held layers by 0.03 eV (1.1%), where the percentages are of those energies' mean size. Vibrations are taken on a rigid slab, so by the reduced mass the stretch of a bond to one of its N, other than H's, can be a quarter or more too low. The film is taken to be this form of the crystal, though it may grow in another, or be amorphous.", "method": "Plane-wave PAW DFT. rev-vdW-DF2 made the structures and vibrations, from starts that learned potentials proposed, and r²SCAN+rVV10, optB88-vdW and RPBE are single points on those structures. optB88-vdW is close kin to rev-vdW-DF2, so their agreement shows little, and RPBE has no dispersion, so it binds large fragments too weakly. A star marks what is adsorbed. Each fragment is alone in its cell on a clean face, where a film that grows is crowded and rough. Energies are electronic, with no zero-point energy unless they say so. The slab is Ta84N84, with its lowest 98 atoms held, in a cell of 1.96 nm² by 27.5 Å, with a dipole correction. Its k-mesh is 2×2 shifted for structures and 2×2 shifted for energies, which are extrapolated from a Gaussian smearing of 0.2 eV. Each energy had a search for lower electronic states. rev-vdW-DF2's also tested for a magnet, and the other methods have spin only where it found one. Free molecules and solids were relaxed in rev-vdW-DF2 too, in cells and meshes of their own, and each method has one cutoff for them and the slab. Atoms count as bonded within 1.22 times the sum of their covalent radii plus 0.1 Å, and hollows of different stacking aren't told apart. Wavenumbers are with the slab held still, so by the reduced mass the stretch of a bond to one of its atoms is too low, by up to about half where that atom is much the lighter.", "search": "The learned potential PET-MAD relaxed 112 starts, which were made by docking it at random sites. It then tried 96 changes to the lowest. Another learned potential relaxed 144 more starts. DFT relaxed 6 of the proposed structures.", "known_errors": ["Against 9 binding energies of H, O and small molecules on Ru, Rh and Ir, derived from measurements, the mean absolute error was 0.33 eV (29% of the mean size) in rev-vdW-DF2, 0.49 (43%) in r²SCAN+rVV10, 0.33 (29%) in optB88-vdW and 0.29 (25%) in RPBE. In rev-vdW-DF2, all of them were too strong. RPBE's error is mostly that of NH₃ and two alkanes, which it binds too weakly or not at all. In rev-vdW-DF2, 7 differences between them of over 0.2 eV (0.61 on average) were 25% off, and 100% had the right sign. So rev-vdW-DF2 missed our pass mark (0.2 eV and 25%, with differences under 50% off and 85% right in sign). Trends between faces are barely tested. No measured case had a halogen, a precursor or a large ligand, or was on Mo or a compound.", "In all 26 whole reactions that were checked against tabulated enthalpies (of metal halides, carbonyls and RuO₄), all four methods put the way from the gaseous precursor to the film too far uphill, by a mean 1.6 to 1.9 eV a molecule (47% to 57% of the mean size). Their spread doesn't show this error, and how it's shared among the steps is unknown.", "A random 75 early fragments were searched again, about three times as hard and from another seed. In rev-vdW-DF2 that found a state over 0.1 eV lower (3% of a mean formation energy) in 6 of them, by at most 0.8 eV. The larger ones among them had had about 50 to 65 starts on PET-MAD, where later ones have 112."], "first_starts_that_became_something_else_on_PET-MAD": {"Ta(OCCO)(NH3)(Cp)*": 9, "Ta(NH3)Cp(CO)* + CO*": 6, "TaCp(CO)2* + NH3*": 3, "TaH(cyclo[CCHCHCHCH])(NH3)(CO)2*": 3, "others": 6}, "formation_energy_eV": {"reaction": "Ta(solid) + 7 CH4(g) + 2 H2O(g) + NH3(g) → Ta(NH3)Cp(CO)2* + 13.5 H2(g)", "rev-vdW-DF2": 4.14, "r²SCAN+rVV10": 4.76, "optB88-vdW": 3.83, "RPBE": 7.41, "range": "3.58 eV, 71% of their mean size (0.93 eV without RPBE)", "signs": "agree"}, "in_rev-vdW-DF2": {"bonded": "Ta to 2 N and 3 Ta; C to 2 Ta (×2); O to 1 Ta; O to 2 Ta", "bonds_to_the_slab_Å": {"Ta1–N(s)": [2.02, 2.71], "Ta1–Ta(s)": [3.06, 3.15, 3.28], "C12–Ta(s)": [2.08, 2.23], "O13–Ta(s)": [2.17], "C14–Ta(s)": [2.21, 2.5], "O15–Ta(s)": [2.14, 2.27]}, "own_bonds_Å": {"Ta1–C2": 2.46, "Ta1–C4": 2.48, "C2–C4": 1.43, "Ta1–C6": 2.47, "C4–C6": 1.41, "Ta1–C8": 2.43, "C6–C8": 1.43, "Ta1–C10": 2.45, "C2–C10": 1.41, "C8–C10": 1.42, "C12–O13": 1.29, "Ta1–C14": 1.97, "C14–O15": 1.35, "Ta1–N16": 2.32}, "bader_charge_e": -1.11, "bader_charges_e": {"Ta1": 2.06, "C2": -0.16, "C4": -0.14, "C6": -0.12, "C8": -0.15, "C10": -0.11, "C12": -0.13, "O13": -1.14, "C14": -0.44, "O15": -1.14, "N16": -1.1}, "work_function_eV": {"clean": 4.27, "with_it": 3.59}, "d_band_centre_of_the_bonded_atoms_when_clean_eV": 0.94, "largest_move_of_a_slab_atom_Å": 0.12, "wavenumbers_cm-1": "48 55 70 106 109 121 151 161 218 255 264 271 273 290 298 354 361 384 422 428 494 526 571 595 604 643 665 798 811 830 832 835 894 908 999 1022 1056 1063 1125 1182 1253 1258 1316 1362 1366 1423 1438 1578 1592 3050 3114 3123 3129 3143 3162 3272 3417", "poses_and_their_eV_above_it_on_the_structures_mesh": [["Ta to 2 N and 3 Ta; C to 2 Ta (×2); O to 1 Ta; O to 2 Ta", 0.0], ["Ta to 2 N and 3 Ta; C to 2 Ta (×2); O to 2 Ta; O to 1 Ta", 0.0], ["Ta to 1 N and 2 Ta; C to 1 Ta (×2); H to 1 Ta; C to 3 Ta; O to 2 Ta", 0.04], ["Ta to 1 N and 3 Ta; C to 1 Ta; H to 1 Ta; C to 3 Ta; O to 2 Ta; C to 2 Ta; O to 1 Ta", 0.25], ["Ta to 2 N and 3 Ta; C to 2 Ta (×2); O to 2 Ta; O to 1 Ta", 0.29]], "structure_Å": "Ta1 0.00 0.00 1.46; C2 0.16 0.10 3.91; H3 0.28 1.06 4.41; C4 -1.07 -0.57 3.62; H5 -2.08 -0.21 3.83; C6 -0.76 -1.79 2.99; H7 -1.49 -2.51 2.62; C8 0.66 -1.87 2.86; H9 1.21 -2.68 2.38; C10 1.22 -0.71 3.46; H11 2.28 -0.47 3.52; C12 -2.71 -0.50 0.69; O13 -3.69 -0.22 1.47; C14 1.78 0.65 0.91; O15 2.86 1.45 0.70; N16 -1.23 1.88 2.02; H17 -1.05 2.19 2.99; H18 -2.25 1.72 1.94; H19 -1.03 2.71 1.43; Ta(s) -1.70 -0.56 -1.13; Ta(s) 1.66 -1.08 -0.88; N(s) -0.64 1.29 -0.84; Ta(s) 1.30 2.29 -0.50; N(s) -0.12 -1.46 0.06; Ta(s) -4.35 0.45 -0.49; Ta(s) 4.07 1.29 -1.21"}, "doubts": ["Some of these results are doubtful; see the notes after them."], "notes_on_the_results": {"doubts": ["It has a pose 0.13 eV lower in rev-vdW-DF2 that counts as broken, though its Ta–C distance is only 2.98 Å, so its energy depends on where a bond is taken to end.", "In DFT 1 of its 6 starts didn't stay whole, and the lowest of those became Ta(NH3)Cp(CO)* + CO*, so this minimum may be a high and short-lived one, whose energy is no guide to how strongly the face binds it."]}, "run_times": ["a search for a fragment's poses with the learned potential PET-MAD (187 atoms): 1,935 s on 16 vCPUs (AMD EPYC).", "relaxations with a learned potential, and not DFT (187 atoms): 41 s on one shared H100.", "rev-vdW-DF2 relaxation of a slab, 7 runs (168 to 187 atoms): 202 to 2,434 s each on 16 vCPUs (AMD EPYC, Intel Xeon).", "a run of the DFT code that needed more memory, 3 runs (168 to 187 atoms): 312 to 605 s each on 16 vCPUs (AMD EPYC, Intel Xeon).", "rev-vdW-DF2 single point on a slab, with a search for lower electronic states, 3 runs (168 to 187 atoms): 623 to 1,381 s each on 32 vCPUs (AMD EPYC, Intel Xeon).", "r²SCAN+rVV10 single point on a slab, with a search for lower electronic states, 2 runs (168 to 187 atoms): 587 to 1,000 s each on 16 vCPUs (AMD EPYC, Intel Xeon).", "optB88-vdW single point on a slab, with a search for lower electronic states, 2 runs (168 to 187 atoms): 263 to 496 s each on 16 vCPUs (Intel Xeon).", "RPBE single point on a slab, with a search for lower electronic states, 2 runs (168 to 187 atoms): 248 to 431 s each on 16 vCPUs (Intel Xeon).", "rev-vdW-DF2 single point on a slab, with a search for lower electronic states (168 atoms): 192 s on 16 vCPUs (AMD EPYC).", "rev-vdW-DF2 force constants of an adsorbate by finite differences in the DFT code, 4 runs (187 atoms): 2,249 to 5,393 s each on 16 vCPUs (AMD EPYC, Intel Xeon)."]}